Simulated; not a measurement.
{"formula": "BaCaZnP2", "space_group": "Cmc2_1", "property": "self-trapping of a carrier as a small polaron", "of": {"carrier": "electron"}, "method": {"name": "r²SCAN+rVV10 supercell at one k-point, searched from several distortions in PBEsol, with the carrier's self-interaction avoided by taking its energy from an orbital of the distorted, neutral cell and its forces from a run with a twentieth of it", "program": "VASP 6.6.1, with our DFT code for the permittivities", "known_error": "In 34 cases in oxides and halides, of which only three were free holes, it agreed with measurement on whether a carrier traps itself."}, "notes": ["A starting distortion around a single atom was calculated for Ba, Ca and Zn, and for no other element.", "Only a few of the crystal's bonds and sites were distorted, so a trap elsewhere isn't ruled out."], "caution": "The crystal's structure or ground state is in some doubt; see the notes after the results.", "values": {"trapping_energy_eV": 0.0}, "structure": {"cell": {"a": 4.205, "b": 16.826, "c": 6.932}, "sites": [["Ba", "4a", 0, 0.2021, 0], ["Ca", "4a", 0, 0.0251, 0.2988], ["Zn", "4a", 0, 0.4114, 0.1404], ["P", "4a", 0, 0.1563, 0.5543], ["P", "4a", 0, 0.446, 0.5078]], "relaxed_in": "r²SCAN+rVV10", "starting_structure": "a calculated one from the Open Quantum Materials Database"}, "ground_state": {"method": "r²SCAN+rVV10", "program": "our DFT code", "energy_above_hull_meV_per_atom": 0, "magnetic_order": "none"}, "notes_on_the_results": {"notes": ["The supercell has 50 atoms, and its images lie 10.9 Å apart. In that cell, at one mean-value k-point, away from Γ, VASP relaxed four starting distortions with PBEsol, in which none bound the electron, and then the likeliest of them with r²SCAN+rVV10. In r²SCAN+rVV10, at that k-point, the undistorted cell's lowest empty orbital is 42% on Ba, 23% on Ca, 18% on P and 18% on Zn, counting only what lies within spheres about the atoms, which would miss much of it if it is s-like.", "No self-trapped electron was found. From the likeliest starting structure it spread too far to count as localised in both functionals, even when the forces that it exerts on the atoms were artificially increased. So the trapping energy is given as 0. A large polaron, wider than the cell, isn't ruled out.", "The remaining notes are on the crystal's structure and ground state.", "At its size, the gap in r²SCAN+rVV10 is typically 20 to 40% too narrow, by our tests, and can be under half the real one."]}, "run_times": {"this_property": ["Our DFT code, r²SCAN single point, 2 runs (10 atoms): 11 s (48 k-points) and 21 s (162 k-points) on 4 vCPUs (AMD EPYC).", "Our DFT code, r²SCAN single point with band energies (10 atoms, 135 k-points, bands at 99 k-points): 15 s on 16 vCPUs (AMD EPYC).", "Our DFT code, r²SCAN single point with band energies (10 atoms, 135 k-points, bands at 8 k-points): 18 s on 4 vCPUs (AMD EPYC).", "Our DFT code, r²SCAN DFPT Γ-point phonons, permittivity and Born charges with their ground state (10 atoms, 135 k-points, further k-points of its own for the field's response): 72 s on 16 vCPUs (AMD EPYC)."]}}